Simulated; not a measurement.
{"formula": "Pd8Bi2Se", "space_group": "C2/m", "property": "band gap", "method": {"name": "HSE06, without phonons or spin–orbit coupling, but for the values that name the coupling", "program": "dft", "known_error": "In our tests HSE06 closed several narrow gaps, of up to 0.3 eV, and an optical one of 0.75 eV. A zero can also be false where the real crystal has a lower symmetry."}, "notes": ["The calculation keeps the crystal's symmetry, so it could miss a gap that needs orbitals or charges to order, or atoms to pair."], "values": {"band_gap_eV": 0.0, "band_gap_with_spin_orbit_eV": 0.0}, "structure": {"cell": {"a": 14.985, "b": 4.501, "c": 5.746, "beta": 101.18}, "sites": [["Pd", "4i", 0.0852, 0, 0.4202], ["Pd", "4i", 0.1546, 0, 0.9114], ["Pd", "4i", 0.333, 0, 0.7966], ["Pd", "4i", 0.4777, 0, 0.2403], ["Bi", "4i", 0.3, 0, 0.3179], ["Se", "2a", 0, 0, 0]], "relaxed_in": "r²SCAN", "starting_structure": "a calculated one from the Alexandria database"}, "ground_state": {"method": "r²SCAN", "program": "dft", "energy_above_hull_meV_per_atom": 58, "band_gap_eV": 0.0, "band_gap_with_spin_orbit_eV": 0.0, "magnetic_order": "none"}, "notes_on_the_results": {"notes": ["When HSE06 is made self-consistent with spin–orbit coupling, there is still no gap."]}, "run_times": {"this_property": ["HSE06 single point with band energies (11 atoms, 100 k-points, bands at 10 k-points): 71 s on 16 vCPUs (Intel Xeon).", "HSE06 single point (11 atoms, 100 k-points): 17 s on 16 vCPUs (AMD EPYC).", "r²SCAN+SOC single point with band energies (11 atoms, 144 k-points, with a search for the band edges over many further k-points): 22 s on 16 vCPUs (AMD EPYC).", "HSE06+SOC single point with band energies (11 atoms, 100 k-points, bands at 4 k-points): 4.6 min on 32 vCPUs (Intel Xeon).", "Together these used 2.9 vCPU-hours."]}}